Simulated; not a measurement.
{"formula": "Rb3FeO3", "space_group": "C2/m", "property": "refractive index and optical absorption", "method": {"name": "r²SCAN+U by independent particles, moved to HSE06's gap, without excitons, local fields, phonons or spin–orbit coupling", "program": "dft", "known_error": "We have no test on magnets, and in our tests on 54 other crystals with direct gaps over 1.2 eV, it missed the refractive index measured below the gap by 3% on average."}, "notes": ["In a magnet one shift for all transitions is crude, and those within an ion's own shell, which colour many such crystals, are missing.", "The onsets share the error of HSE06's gap. In our tests on 44 magnetic insulators of 3d metals, HSE06 missed the measured gap, mostly an edge of absorption, by 0.7 eV on average, and was usually too wide.", "The remaining notes are on the crystal's structure and ground state.", "In our tests on oxides, the gap in r²SCAN with a U missed measured ones by 0.5 eV on average, and was about as often too wide as too narrow.", "r²SCAN+U can choose the wrong magnetic order, or give one to a crystal that really has none."], "values": {"refractive_index_at_long_wavelengths": 1.76, "electronic_permittivity": 3.09, "refractive_index_at_589_nm": 1.8, "refractive_index_at_589_nm_by_polarisation": {"at 33° from c": 1.74, "along b": 1.82, "at 46° from a": 1.85}, "birefringence_at_long_wavelengths": 0.091, "birefringence_at_589_nm": 0.11, "abbe_number": 24, "onset_of_direct_absorption_at_1_per_μm_eV": 3.86, "onset_above_band_gap_eV": 0.34, "onset_of_direct_absorption_at_10_per_μm_eV": 4.23, "direct_absorption_at_589_nm_per_μm": 0, "efficiency_of_an_ideal_solar_cell_0.5_μm_thick_by_direct_absorption_percent": 0.6}, "structure": {"cell": {"a": 7.442, "b": 11.499, "c": 6.794, "beta": 103.62}, "sites": [["Rb", "4g", 0, 0.1899, 0], ["Rb", "4h", 0, 0.2632, 0.5], ["Rb", "4i", 0.3725, 0, 0.1524], ["Fe", "4i", 0.1643, 0, 0.6449], ["O", "4i", 0.0965, 0, 0.3481], ["O", "8j", 0.2144, 0.3672, 0.2351]], "relaxed_in": "r²SCAN+U (U = 2.5 eV on Fe)", "starting_structure": "a calculated one from the Materials Project"}, "ground_state": {"method": "r²SCAN+U", "program": "dft", "energy_above_hull_meV_per_atom": 0, "magnetic_order": "antiferromagnetic"}, "notes_on_the_results": {"notes": ["Every transition is moved up by 0.89 eV, which makes the least direct gap 3.51 eV, as in HSE06. That is also its band gap.", "The transition across r²SCAN+U's least direct gap, at Γ, is weak: its Kane energy 2|p|²/m is 0.27 eV, as a mean over polarisations. No transition at that point up to 3.0 eV higher has a mean Kane energy of 1 eV.", "Direct absorption that is under 1 per μm, but can still matter in a thick piece, begins at the least direct gap of 3.51 eV.", "Some polarisation reaches 1 per μm at 3.55 eV, and at 4.18 eV all of them do, a spread of 0.63 eV. The first polarisation lies along b and the last along b, 0° apart.", "Up to 11 eV, the mean ε₂, smoothed, has peaks of 0.94 at 4.4 eV, 3.0 at 5.3 eV, 2.7 at 6.9 eV and 2.9 at 7.4 eV."]}, "run_times": {"this_property": ["HSE06 single point with band energies (14 atoms, 3×3×3 k-mesh, bands at 5 k-points, spin-polarised): 36 s on 16 vCPUs (AMD EPYC).", "r²SCAN+U single point with independent-particle optics, 2 runs (14 atoms, 150 k-points, spin-polarised): 49 s (1 k-point for the optics, 36 empty bands) and 10 min (65 empty bands) on 16 vCPUs (AMD EPYC).", "Together these used 3.2 vCPU-hours."]}}